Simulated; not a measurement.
{"formula": "TiMnIrGe", "space_group": "F-43m", "property": "lattice thermal conductivity", "of": {"temperature_K": 300}, "method": {"name": "the phonons' Boltzmann equation with three-phonon, four-phonon and isotope scattering, and wave-like tunnelling between branches, on forces from r²SCAN", "program": "The DFT code, phono3py 4.13 and FourPhonon 1.3, with our own scripts for the force constants", "known_error": "In our test of r²SCAN near 300 K on 44 crystals that are bonded in three dimensions, it lay typically 13% above single crystals' measured values and 50% above polycrystals', and one in ten was off by a factor of 2."}, "notes": ["The conductivity is a mean over directions, for the perfect lattice as it is at 0 K, whether or not that survives to this temperature.", "The force constants were fitted to the forces in 84 randomly displaced supercells, with Born charges found by perturbation theory with r²SCAN.", "The strongest bonds set the cubic forces' share, which says little of a loosely held atom.", "The carriers' medians are weighted by the heat that each mode carries, and that of the free path needn't be the product of the other two. These medians follow whichever modes still carry the heat, so more scattering can raise them.", "Branches are counted from the lowest at each wavevector.", "The phonons' mesh has 3,375 wavevectors, and a listed mode's share of the heat is that of all its equivalent wavevectors together. The modes nearest Γ also stand for the longer waves that the mesh misses, so their shares, and those of the lowest frequencies, depend on the mesh.", "The grains' walls are taken to scatter every phonon.", "The crystal is taken as perfectly ordered, and any mixing of its elements on one kind of site, as in a solid solution, would usually lower the conductivity, and greatly if their masses differ widely.", "Wavevectors q are in the reciprocal axes of the conventional cell.", "The values leave out spin–orbit coupling.", "The remaining notes are on the crystal's structure and ground state.", "In an intermetallic compound, boride, carbide or silicide of a transition metal, the gap in r²SCAN can be too wide as well as too narrow."], "values": {"conductivity_W_per_m_K": 12, "isotopically_pure_conductivity_W_per_m_K": 13, "conductivity_in_100_nm_grains_W_per_m_K": 8.0, "frequency_below_which_heat_is_carried_in_100_nm_grains_cm-1": {"50%": 97, "90%": 237}, "percent_of_heat_by_the_lowest_three_branches_in_100_nm_grains": 79, "lattice_thermal_diffusivity_mm2_per_s": 4.4, "isochoric_heat_capacity_MJ_per_m3_K": 2.85, "heat_carriers": {"median_free_path_nm": 48, "median_speed_km_per_s": 2.8, "median_lifetime_ps": 16, "percent_of_heat_capacity_that_carries_half_the_heat": 1.8}, "frequency_below_which_heat_is_carried_cm-1": {"50%": 87, "90%": 201}, "percent_of_heat_by_frequency_cm-1": {"0 to 50": 21, "50 to 100": 44, "100 to 150": 22, "150 to 200": 4, "200 to 250": 5, "250 to 300": 2, "over 300": 3}, "percent_of_heat_by_branch": {"1": 26, "2": 25, "3": 36, "4": 1, "5": 2, "6": 2, "7 to 12": 9}, "modes_that_carry_the_most_heat": [{"branch": 3, "at": "q = (1/5, 1/15, 1/15)", "equivalent_wavevectors": 24, "frequency_cm-1": 70, "speed_km_per_s": 5.2, "lifetime_ps": 24, "percent_of_heat": 3.8}, {"branch": 3, "at": "q = (1/15, 1/15, 1/15)", "equivalent_wavevectors": 8, "frequency_cm-1": 38, "speed_km_per_s": 5.7, "lifetime_ps": 42, "percent_of_heat": 3.7}, {"branch": 3, "at": "q = (1/5, 1/5, 1/15)", "equivalent_wavevectors": 24, "frequency_cm-1": 89, "speed_km_per_s": 4.7, "lifetime_ps": 25, "percent_of_heat": 2.9}, {"branch": 3, "at": "q = (2/15, 0, 0)", "equivalent_wavevectors": 6, "frequency_cm-1": 43, "speed_km_per_s": 5.6, "lifetime_ps": 46, "percent_of_heat": 2.8}, {"branch": 3, "at": "q = (4/15, 2/15, 0)", "equivalent_wavevectors": 24, "frequency_cm-1": 91, "speed_km_per_s": 4.7, "lifetime_ps": 24, "percent_of_heat": 2.7}, {"branch": 3, "at": "q = (2/15, 2/15, 0)", "equivalent_wavevectors": 12, "frequency_cm-1": 60, "speed_km_per_s": 5.4, "lifetime_ps": 28, "percent_of_heat": 2.6}, {"branch": 1, "at": "q = (1/15, 1/15, 1/15)", "equivalent_wavevectors": 8, "frequency_cm-1": 20, "speed_km_per_s": 3.1, "lifetime_ps": 95, "percent_of_heat": 2.5}, {"branch": 2, "at": "q = (1/15, 1/15, 1/15)", "equivalent_wavevectors": 8, "frequency_cm-1": 20, "speed_km_per_s": 3.1, "lifetime_ps": 95, "percent_of_heat": 2.5}], "heat_capacity_weighted_anharmonic_linewidth_percent_of_frequency": 0.47, "cubic_forces_at_classical_thermal_displacements_percent_of_harmonic": 12, "four_phonon_percent_of_heat_carrying_phonons_scattering": 4, "tunnelling_percent_of_conductivity": 0}, "structure": {"cell": {"a": 5.969}, "sites": [["Ti", "4a", 0, 0, 0], ["Mn", "4c", 0.25, 0.25, 0.25], ["Ir", "4d", 0.75, 0.75, 0.75], ["Ge", "4b", 0.5, 0.5, 0.5]], "relaxed_in": "r²SCAN", "starting_structure": "a calculated one from the Open Quantum Materials Database"}, "ground_state": {"method": "r²SCAN", "program": "dft", "energy_above_hull_meV_per_atom": 134, "magnetic_order": "none"}, "notes_on_the_results": {"notes": ["The conductivity would be 4% higher without four-phonon scattering, and 1% lower in the relaxation-time approximation.", "Our own correction for the longest sound waves, which phono3py's mesh samples poorly, gives 8% of the conductivity.", "By the fitted force constants, the lowest optical mode at Γ is 197 cm⁻¹, with 67% of its kinetic energy on Ge and 32% on Ir; and the lowest mode of the waves that double the cell, at L, is 108 cm⁻¹, moving the atoms mostly across the wavevector, with 79% of its kinetic energy on Ir and 13% on Ge. A mode can be low because its atoms are heavy, so these shares needn't show which atom is held most loosely.", "A separate calculation of its harmonic spectrum, by frozen waves, found no imaginary mode at its own wavevectors."]}, "run_times": {"this_property": ["Drawing of randomly displaced supercells: 1 s on 4 vCPUs (AMD EPYC).", "r²SCAN single point, 84 runs: from 12 s (16 atoms, 3×3×3 k-mesh) to 39 s (32 atoms, 16 k-points) on 4 vCPUs (AMD EPYC), summing to 34 min.", "r²SCAN single point, 4 runs (32 atoms): from 16 s (36 k-points) to 19 s (32 k-points) on 16 vCPUs (AMD EPYC), summing to 68 s.", "r²SCAN DFPT permittivity and Born charges with their ground state (4 atoms, 432 k-points, further k-points of its own for the field's response): 19 s on 4 vCPUs (AMD EPYC).", "phono3py and FourPhonon, phonon Boltzmann transport with three-phonon scattering and randomly sampled four-phonon processes, after a fit of force constants to given forces (4 atoms, 3,375 three-phonon q-points): 90 s on 16 vCPUs (AMD EPYC).", "Together these used 3.0 vCPU-hours."]}}